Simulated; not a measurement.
{"formula": "Pt2TiAl", "space_group": "I4/mmm", "property": "orbital make-up of the electronic states", "method": {"name": "r²SCAN, with Löwdin's projections of the states", "program": "our DFT code", "known_error": "In our tests on 61 crystals, our DFT code and VASP agreed within 0.05 eV on a centre and 1 point on a share nine times in ten, but another choice of orbitals often changes a share by 10 to 60% of itself, and typically moves a centre by 0.1 eV, or by 0.3 for an early metal's d and 0.7 for a metal's p."}, "notes": ["Our DFT code projects the states on free atoms' orbitals, made orthogonal by Löwdin's method, and our own script averages over energy, so counts and shares are approximate.", "A shell's centre is the mean energy of the middle 80% of its filled states, over all its element's atoms, and its marks are the means around their 10% and 90% points. Its count includes its share of the bonds, so a formally empty shell has one too.", "Energies are from the Fermi level, and states are counted down to −12 eV, or −17 for Ti 3d and Al 3p. A shell may have gaps between its marks, so its centre is a mean and needn't be a level. Weight in a distant band can pull a mark far out, and the centre too.", "Densities of states are of both spins, and are converged to about 5%, except beside narrow peaks and in dips. Those at the Fermi level are averaged over about 0.1 eV, so beside a steep edge they take in its tail.", "The rest of the states lies in shells that aren't named, such as most elements' outer s, or in no orbital, as between the atoms. Most metals' empty p shells aren't projected on, so their neighbours' counts and shares take in part of that weight.", "These states are calculated without spin–orbit coupling, which would split Pt 5d."], "values": {"filled_shells": {"Pt 5d": {"electrons_per_atom": 9.0, "centre_eV": -4.26, "lower_mark_eV": -6.1, "upper_mark_eV": -2.2}, "Ti 3d": {"electrons_per_atom": 2.8, "centre_eV": -2.82, "lower_mark_eV": -6.1, "upper_mark_eV": -0.2}, "Al 3p": {"electrons_per_atom": 2.4, "centre_eV": -4.3, "lower_mark_eV": -7.4, "upper_mark_eV": -0.8}}, "states_at_the_fermi_level_per_eV_per_atom": 0.72, "mean_states_per_eV_per_atom_in_ranges_from_the_fermi_level": {"−1.5 to 0 eV": 0.46, "−0.3 to 0 eV": 0.6, "0 to 0.3 eV": 0.66, "0 to 1.5 eV": 0.9}, "shares_at_the_fermi_level_percent": {"Ti 3d": 52, "Pt 5d": 26, "Al 3p": 14, "the rest": 8}, "states_at_the_fermi_level_per_eV_per_atom_of_its_element": {"Pt 5d": 0.37, "Ti 3d": 1.48, "Al 3p": 0.41}}, "structure": {"cell": {"a": 4.648, "c": 5.6}, "sites": [["Pt", "4d", 0, 0.5, 0.25], ["Ti", "2a", 0, 0, 0], ["Al", "2b", 0, 0, 0.5]], "relaxed_in": "r²SCAN", "starting_structure": "a calculated one from the Alexandria database"}, "ground_state": {"method": "r²SCAN", "program": "our DFT code", "energy_above_hull_meV_per_atom": 34, "magnetic_order": "none"}, "notes_on_the_results": {"notes": ["Within 1.5 eV of the Fermi level the density of states, per eV and atom and averaged over about 0.1 eV, is highest (1.31) at +0.75 eV. Within 1.5 eV of the Fermi level it is lowest (0.34) at +0.45 eV.", "The remaining notes are on the crystal's structure and ground state.", "The crystal's relaxation began in space group Fmmm with 4 atoms in the primitive cell, and ended within 0.03 Å of the higher symmetry of space group I4/mmm.", "Another structure of this formula, one built by analogy with a form of TiPt₂Zn, in space group Pmmn, lies 30 meV per atom below the crystal."]}, "run_times": {"this_property": ["Our DFT code, r²SCAN single point with density of states (4 atoms, 11×11×11 k-mesh, 20×20×20 k-mesh for the density of states): 7 s on 16 vCPUs (AMD EPYC)."]}}